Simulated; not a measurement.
{"formula": "MnTa2Te4", "space_group": "C2/m", "property": "band gap", "method": {"name": "HSE06, without phonons or spin–orbit coupling", "program": "dft", "known_error": "In our tests HSE06 left no gap in two magnets that are measured to have one of about 1 eV or more."}, "notes": ["The calculation keeps the crystal's symmetry, so it could miss a gap that needs orbitals or charges to order, or atoms to pair.", "The remaining notes are on the crystal's structure and ground state.", "r²SCAN can give a metal moments that are too large, or that the real one lacks, and can choose the wrong order."], "values": {"band_gap_eV": 0.0}, "structure": {"cell": {"a": 15.275, "b": 3.752, "c": 6.735, "beta": 115.69}, "sites": [["Mn", "2a", 0, 0, 0], ["Ta", "4i", 0.2541, 0, 0.3281], ["Te", "4i", 0.1031, 0, 0.4528], ["Te", "4i", 0.3552, 0, 0.02]], "relaxed_in": "r²SCAN", "starting_structure": "a calculated one from the Alexandria database"}, "ground_state": {"method": "r²SCAN", "program": "dft", "energy_above_hull_meV_per_atom": 52, "band_gap_eV": 0.0, "band_gap_with_spin_orbit_eV": 0.0, "magnetic_order": "antiferromagnetic"}, "run_times": {"this_property": ["HSE06 single point with band energies, unfinished (14 atoms, 48 k-points, bands at 11 k-points, spin-polarised): 5.0 h on 16 vCPUs (Intel Xeon).", "PBEsol+U single point, 2 runs (14 atoms, 12 k-points, spin-polarised): 15 to 34 s each on 4 vCPUs (Intel Xeon).", "PBEsol+U search for the lowest filling of the orbitals (14 atoms, 12 k-points, spin-polarised, light settings): 4.2 min on 4 vCPUs (Intel Xeon).", "HSE06 single point with band energies (14 atoms, 48 k-points, bands at 11 k-points, spin-polarised): 2.1 min on 32 vCPUs (Intel Xeon).", "Together these used 81 vCPU-hours."]}}